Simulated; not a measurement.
{"formula": "KY2AgSe4", "space_group": "Cmcm", "property": "relaxed structure and formation energy", "method": {"name": "r²SCAN+rVV10", "program": "dft"}, "notes": ["A learned potential took the relaxation's first steps, and DFT finished it. No distortion of lower symmetry was looked for, except any that an order of spins or orbitals brings, so the crystal may be unstable against one.", "The hull is built from a list of measured and predicted phases of these elements, in the same method. Most of those were relaxed by a learned potential and then loosely by DFT, which in a few left the potential's cell as it was.", "In our tests the cohesive energies of 22 transition metals missed by 0.4 eV per atom on average, and a compound carries its elements' errors in proportion.", "A label such as Se1 counts that element's sites, in the structure's order.", "The formation energy is relative to bcc K, fcc Ag, hcp Y (ferromagnetic in r²SCAN+rVV10, unlike the real metal; the moments lower that metal by about 40 meV per Y atom) and trigonal Se.", "Our list of phases has no other structure of this formula, so none was compared.", "r²SCAN+rVV10 puts Cu's and Ag's filled d levels too high, so such a compound's gap is typically 0.6 to 1.1 eV too narrow, and can close."], "structure": {"cell": {"a": 4.164, "b": 13.834, "c": 14.634}, "sites": [["K", "4c", 0, 0.1216, 0.25], ["Ag", "4c", 0, 0.8401, 0.25], ["Y", "8f", 0, 0.3681, 0.0674], ["Se", "4a", 0, 0, 0], ["Se", "4c", 0, 0.4505, 0.25], ["Se", "8f", 0, 0.2681, 0.6047]], "relaxed_in": "r²SCAN+rVV10", "before_relaxation": {"source": "a calculated one from the Alexandria database", "space_group": "Cmcm", "cell": {"a": 4.199, "b": 14.07, "c": 14.818}, "sites": [["K", "4c", 0, 0.1218, 0.25], ["Ag", "4c", 0, 0.8395, 0.25], ["Y", "8f", 0, 0.3686, 0.0675], ["Se", "4a", 0, 0, 0], ["Se", "4c", 0, 0.4495, 0.25], ["Se", "8f", 0, 0.2659, 0.6032]]}}, "values": {"formation_energy_eV_per_atom": -1.721, "energy_above_hull_meV_per_atom": 24, "cohesive_energy_eV_per_atom": 4.67, "band_gap_eV": 1.45, "gap_is_direct": false, "least_direct_gap_eV": 1.61, "density_g_per_cm3": 5.05, "volume_Å3_per_atom": 26.34, "magnetic_order": "none", "dimensions_of_bonding": 3, "is_polar": false, "nearest_neighbours_Å": {"Ag–Se": 2.58, "Y–Se": 2.86, "K–Se": 3.15}, "neighbours": {"K": "8 Se (2 at 3.15, 4 at 3.34 and 2 at 4.03 Å) and 3 Ag (2 at 3.67 and 1 at 3.89 Å) [1 more Se at 4.55 Å]", "Ag": "4 Se (2 at 2.58 and 2 at 2.60 Å) and 4 Y at 3.41 Å [AgSe₄ tetrahedron]", "Y": "6 Se at 2.86 to 2.94 Å and 2 Ag at 3.41 Å [YSe₆ octahedron, angles 81 to 95°]", "Se1": "4 Y at 2.94 Å and 2 K at 4.03 Å", "Se2": "2 Ag at 2.58 Å (107° apart), 2 Y at 2.91 Å and 2 K at 3.15 Å", "Se3": "1 Ag at 2.60 Å, 3 Y (2 at 2.86 and 1 at 2.87 Å) and 2 K at 3.34 Å"}, "lowest_mixture_of_other_formulas": [{"formula": "YAgSe2", "space_group": "P-42_1m", "share_of_atoms": 0.5, "formation_energy_eV_per_atom": -1.43, "structure_is_by_analogy": true}, {"formula": "KYSe2", "space_group": "R-3m", "share_of_atoms": 0.5, "formation_energy_eV_per_atom": -2.06, "structure_is_by_analogy": true}], "energy_above_that_mixture_meV_per_atom": 24}, "notes_on_the_results": {"notes": ["Through its 4 Se, Ag shares edges with 4 Y, and corners with 2 Ag (Ag–Se–Ag 107°) and 2 Y. Through its 6 Se, Y shares edges with 2 Ag and 5 Y, and corners with 1 Ag and 3 Y (Y–Se–Y 134 to 180°). That count leaves out K.", "No moments survive from a start with parallel spins.", "The band gap is indirect, from Γ to the zone-boundary point k = (0, 1, 0). The least direct gap lies at the zone-boundary point k = (0, 1, 0). Here k is in the reciprocal axes of the conventional cell."], "on_the_method": {"known_error": "On compounds with a large volume per atom in our tests, it missed measured formation enthalpies by 0.06 eV per atom and volumes by 1.7% on average. Its competing phases and elements may have used any of our builds. Put on one zero, their energies agreed within 0.13 meV per atom in nine of ten, but about one magnetic run in fifty ended in another state."}}, "run_times": {"relaxation_and_ground_state": ["The learned potential PET-MAD, first guess at the structure, which DFT may not use (16 atoms): 17 s on 4 vCPUs (Intel Xeon).", "r²SCAN+rVV10 single point (16 atoms, 24 k-points, spin-polarised): 34 s on 4 vCPUs (Intel Xeon).", "r²SCAN+rVV10 single point (16 atoms, 96 k-points): 10 s on 16 vCPUs (Intel Xeon).", "r²SCAN+rVV10 relaxation (16 atoms, 24 k-points, 6 steps): 11 s on 16 vCPUs (Intel Xeon).", "r²SCAN+rVV10 single point with band energies (16 atoms, 24 k-points, bands at 60 k-points): 15 s on 16 vCPUs (Intel Xeon).", "r²SCAN+rVV10 single point with band energies (16 atoms, 24 k-points, bands at 10 k-points): 20 s on 4 vCPUs (Intel Xeon).", "Together these used 14 vCPU-minutes."]}}